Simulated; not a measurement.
{"formula": "AgCl", "space_group": "Cmcm", "property": "electric field gradients and quadrupole couplings", "method": {"name": "r²SCAN", "program": "dft", "known_error": "In our tests on 74 crystals, 83 quadrupole couplings of various elements lay typically 10% from the measured ones, and within 25% four times in five, though small ones can be far off."}, "notes": ["The gradients are for atoms at rest. Vzz is the tensor's principal value of largest size. A coupling is the size of eQVzz/h, for the isotope's tabulated quadrupole moment Q (Stone, IAEA, INDC(NDS)-0833, 2021).", "The remaining notes are on the crystal's structure and ground state.", "r²SCAN puts Cu's and Ag's filled d levels too high, so such a compound's gap is typically 1 to 2 eV too narrow, and can close."], "structure": {"cell": {"a": 3.726, "b": 11.108, "c": 3.944}, "sites": [["Ag", "4c", 0, 0.104, 0.25], ["Cl", "4c", 0, 0.366, 0.25]], "relaxed_in": "r²SCAN", "starting_structure": "a calculated one from the Materials Project"}, "values": {"sites": {"Ag": {"Vzz_1e21_V_per_m2": 5.64, "asymmetry": 0.02}, "Cl": {"Vzz_1e21_V_per_m2": -4.99, "asymmetry": 0.18, "Vzz_axis": "along b (towards a neighbouring Ag)", "isotope": "35Cl", "quadrupole_coupling_size_MHz": 9.86, "highest_NQR_line_MHz": 4.96}}}, "ground_state": {"method": "r²SCAN", "program": "dft", "energy_above_hull_meV_per_atom": 30, "magnetic_order": "none"}, "notes_on_the_results": {"notes": ["By Löwdin's projections, Cl's p orbital along the axis of Vzz holds 1.91 electrons, and the two across it 1.84 each on average. These counts move charge from anions to cations, so they compare only between sites with like neighbours, and to about 0.03 electron. In our tests an imbalance of under 0.2 electron followed the gradient poorly.", "The remaining notes are on the crystal's structure and ground state.", "The crystal lies 30 meV per atom above another structure of this formula, one from the Materials Project in space group Fm-3m."]}, "run_times": {"this_property": ["r²SCAN single point with electric field gradients (4 atoms, 480 k-points): 6 s on 4 vCPUs (AMD EPYC).", "r²SCAN single point (4 atoms, 480 k-points): 8 s on 4 vCPUs (AMD EPYC).", "Together these used 56 vCPU-seconds."]}}